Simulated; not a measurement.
{"step": "AlCl3* + CuCl* → AlCl4* + Cu*", "face": "θ-CuAl₂(001)", "about": "Part of a network of reactions for the thermal atomic layer deposition of CuAl2 on itself. The slab was cut from the crystal at rev-vdW-DF2's lattice (a = 6.044, c = 4.870 Å), and is 7.1 Å thick, with its lowest 55% of atoms held and Al outermost. In rev-vdW-DF2 it had the lowest surface energy of 29 endings of 9 low-index faces that aren't polar, each in its smallest cell, at chemical potentials midway between those of the film's equilibria with its two neighbouring solids. In rev-vdW-DF2's tests of this slab with Cl, CO and an adatom, a finer k-mesh than the energies' moved an energy of adsorption by up to 0.07 eV (5.8%), a wider cell (where the site was the same) by 0.02 eV (1.8%), and more held layers by 0.10 eV (8.0%), where the percentages are of those energies' mean size. The film is taken to be this form of the crystal, though it may grow in another, or be amorphous.", "method": "Plane-wave PAW DFT in our DFT code. rev-vdW-DF2 made the structures and vibrations, from starts that learned potentials proposed, and r²SCAN+rVV10, optB88-vdW and RPBE are single points on those structures. optB88-vdW is close kin to rev-vdW-DF2, so their agreement shows little, and RPBE has no dispersion, so it binds large fragments too weakly. A star marks what is adsorbed. Each fragment is alone in its cell on a clean face, where a film that grows is crowded and rough. Energies are electronic, with no zero-point energy unless they say so. The slab is Al64Cu24, with its lowest 48 atoms held, in a cell of 1.46 nm² by 25 Å, with a dipole correction. Its k-mesh is 3×3 for structures and 3×3 for energies, which are extrapolated from a Gaussian smearing of 0.2 eV. Each energy had a search for lower electronic states. rev-vdW-DF2's also tested for a magnet, and the other methods have spin only where it found one. Wavenumbers are with the slab held still, so by the reduced mass the stretch of a bond to one of its atoms is too low, by up to about half where that atom is much the lighter. Reactants and products are each at their lowest found, and apart, from runs that aren't among those timed here. For a metal complex that any cycle doses, a whole silane, H2, O2, O3 and N2O, that is only among the forms in which it lands from the gas. Atoms count as bonded within 1.22 times the sum of their covalent radii plus 0.1 Å, and hollows of different stacking aren't told apart.", "search": "The learned potential PET-MAD began 18 scans and 40 guesses with the bonds half made, and refined the lowest, which it also tried at 24 other places. Another learned potential climbed from 32 copies of the lowest tops. DFT tried 3 of the lowest paths, and a lower one may exist. Moves between sites and conformers are taken to be faster than the step. One calculator jumped between all these structures, which is the likely cause of any warning on its trajectory's energy.", "known_errors": ["Against 15 barriers of small molecules on Ru, Rh, Ir and NiAl, derived from measurements (three are those of functionals that match molecular beams, one of them RPBE), the mean absolute error was 0.41 eV (46% of the mean size) in rev-vdW-DF2, 0.50 (55%) in r²SCAN+rVV10, 0.35 (39%) in optB88-vdW and 0.16 (18%) in RPBE. On average rev-vdW-DF2 put the 7 from the gas 0.56 eV (77%) too low, the 5 splittings on the surface 0.29 eV (31%) too low and the 3 recombinations 0.28 eV (22%) too high. In rev-vdW-DF2, 29 differences between them of over 0.2 eV (0.87 on average) were 58% off, and 86% had the right sign. So rev-vdW-DF2 missed our pass mark (0.2 eV and 25%, with differences under 50% off and 85% right in sign). RPBE met it. Trends between faces are barely tested. No measured case had a halogen, a precursor or a large ligand, or was on Mo or a silicide.", "In all 26 whole reactions that were checked against tabulated enthalpies (of metal halides, carbonyls and RuO₄), all four methods put the way from the gaseous precursor to the film too far uphill, by a mean 1.6 to 1.9 eV a molecule (47% to 57% of the mean size). Their spread doesn't show this error, and how it's shared among the steps is unknown.", "A random 162 steps were searched again on PET-MAD alone, about three times as hard and from another seed. In rev-vdW-DF2 its top was over 0.1 eV lower (about 14% of a typical barrier) in 24, and that much higher in 11. Only 10 of the lower ones were converged saddles that lead to the products, and those were at most 0.5 eV lower.", "As a test of the program alone, VASP made r²SCAN+rVV10 single points on the same structures for 1099 steps of smaller fragments without spin. Its barriers differed from our DFT code's by a mean 0.004 eV (0.6% of their mean size), and by at most 0.03."], "outcome": "The top is a saddle that was converged on DFT's forces, with a negative curvature along its mode. DFT relaxations from its two sides gave the structures before and after it. Those could stop at 0.05 eV/Å, so either may be a shelf and no true minimum.", "top_above_the_reactants_eV": {"rev-vdW-DF2": 0.63, "r²SCAN+rVV10": 0.7, "optB88-vdW": 0.54, "RPBE": 0.78, "range": "0.24 eV, 36% of their mean size (0.16 eV without RPBE)"}, "reaction_energy_eV": {"rev-vdW-DF2": 0.05, "r²SCAN+rVV10": -0.17, "optB88-vdW": 0.03, "RPBE": 0.27, "range": "0.44 eV, 338% of their mean size (0.22 eV without RPBE)", "signs": "differ"}, "rates": {"about": "By transition-state theory, at kT/h over the highest in free energy of the top and the two sides, with no tunnelling, diffusion or count of equivalent paths. Where two fragments meet, a constant is per site, and is to be multiplied by both coverages. The adsorbate's atoms vibrate harmonically on a rigid slab, with imaginary modes and those under 50 cm⁻¹ raised to that, which understates the entropy of what is loosely bound.", "°C": [200, 300, 400], "forward": {"rev-vdW-DF2_zero_point_change_to_the_top_eV": -0.01, "rev-vdW-DF2_prefactor_over_the_top_at_300_°C_per_s": "1.7e+12", "log10_rate_constant_per_s": {"rev-vdW-DF2": [5.7, 6.8, 7.6], "r²SCAN+rVV10": [4.9, 6.2, 7.1], "optB88-vdW": [6.5, 7.5, 8.3], "RPBE": [4.0, 5.5, 6.5], "range": [2.5, 2.0, 1.8], "range_without_RPBE": [1.6, 1.3, 1.2]}}, "backward": {"rev-vdW-DF2_zero_point_change_to_the_top_eV": -0.02, "rev-vdW-DF2_prefactor_over_the_top_at_300_°C_per_s": "6.3e+12", "log10_rate_constant_per_s": {"rev-vdW-DF2": [6.8, 7.9, 8.6], "r²SCAN+rVV10": [3.7, 5.4, 6.5], "optB88-vdW": [7.5, 8.5, 9.1], "RPBE": [7.6, 8.5, 9.2], "range": [3.9, 3.1, 2.7], "range_without_RPBE": [3.8, 3.1, 2.6]}}}, "in_rev-vdW-DF2": {"apart": {"AlCl3*": "Al to 1 Al; Cl to 1 Al (×2)", "CuCl*": "Cu to 4 Al and 1 Cu; Cl to 1 Al", "AlCl4*": "Al to 2 Al; Cl to 1 Al (×3)", "Cu*": "Cu to 4 Al and 2 Cu"}, "along_the_path": {"before": {"eV_against_the_top_on_the_structures_mesh": -0.02, "parting_Cu5–Cl6_Å": 2.3, "forming_Al1–Cl6_Å": 3.65, "bonded": "Al to 1 Al; Cl to 1 Al (×3); Cu to 3 Al"}, "top": {"eV_against_the_top_on_the_structures_mesh": 0.0, "parting_Cu5–Cl6_Å": 2.37, "forming_Al1–Cl6_Å": 3.08, "bonded": "Al to 1 Al; Cl to 1 Al (×3); Cu to 3 Al"}, "after": {"eV_against_the_top_on_the_structures_mesh": -0.21, "parting_Cu5–Cl6_Å": 3.62, "forming_Al1–Cl6_Å": 2.31, "bonded": "Al to 2 Al; Cl to 1 Al (×3); Cu to 3 Al"}}, "at_the_top": {"bonds_to_the_slab_Å": {"Al1–Al(s)": [2.55], "Cl2–Al(s)": [2.34], "Cl3–Al(s)": [2.34], "Cu5–Al(s)": [2.41, 2.41, 2.48], "Cl6–Al(s)": [2.36]}, "own_bonds_Å": {"Al1–Cl2": 2.42, "Al1–Cl3": 2.42, "Al1–Cl4": 2.12, "Cu5–Cl6": 2.37}, "bader_charge_e": -2.83, "bader_charges_e": {"Al1": 1.29, "Cl2": -0.86, "Cl3": -0.86, "Cl4": -0.8, "Cu5": -0.84, "Cl6": -0.76}, "work_function_eV": {"clean": 4.06, "with_it": 4.8}, "largest_move_of_a_slab_atom_Å": 0.81, "wavenumbers_cm-1": "38i 48 54 66 69 104 114 129 145 146 158 172 180 187 214 253 274 505", "structure_Å": "Al1 0.00 0.00 2.45; Cl2 -2.12 1.18 2.56; Cl3 1.17 -2.12 2.56; Cl4 0.81 0.81 4.24; Cu5 -3.77 -3.76 1.72; Cl6 -2.18 -2.17 2.49; Al(s) 0.29 0.29 -0.07; Al(s) -2.62 1.36 0.28; Al(s) 1.35 -2.61 0.28; Al(s) -2.33 -5.06 0.29; Al(s) -5.26 -5.26 0.44; Al(s) -5.06 -2.33 0.29; Al(s) -1.74 -1.74 0.22"}}, "doubts": ["Some of these results are doubtful; see the notes after them."], "notes_on_the_results": {"doubts": ["Cu* moves distant atoms of the slab by up to 0.63 Å, so its energy may include a change of the face itself.", "The top moves distant atoms of the slab by up to 0.56 Å, so its energy may include a change of the face itself."]}, "run_times": ["a search for a fragment's poses with the learned potential PET-MAD (92 atoms): 775 s on 16 vCPUs (AMD EPYC).", "a search for a step's saddles with the learned potential PET-MAD (94 atoms): 1,586 s on 16 vCPUs (AMD EPYC).", "rev-vdW-DF2 search for a saddle and its ends in our DFT code, with the learned potential PET-MAD choosing the steps, 2 runs (94 atoms): 708 to 1,235 s each on 16 vCPUs (AMD EPYC).", "rev-vdW-DF2 relaxation of a slab in our DFT code (88 atoms): 45 s on 16 vCPUs (AMD EPYC).", "rev-vdW-DF2 single point on a slab in our DFT code, with a search for lower electronic states, 3 runs (88 to 94 atoms): 29 to 376 s each on 16 vCPUs (AMD EPYC).", "r²SCAN+rVV10 single point on a slab in our DFT code, with a search for lower electronic states, 2 runs (88 to 94 atoms): 112 to 195 s each on 16 vCPUs (AMD EPYC).", "optB88-vdW single point on a slab in our DFT code, with a search for lower electronic states, 2 runs (88 to 94 atoms): 32 to 61 s each on 16 vCPUs (AMD EPYC).", "RPBE single point on a slab in our DFT code, with a search for lower electronic states, 2 runs (88 to 94 atoms): 34 to 36 s each on 16 vCPUs (AMD EPYC).", "searches for saddles and their ends with a learned potential, and not DFT (94 atoms): 26 s on one shared H100.", "rev-vdW-DF2 force constants of an adsorbate by finite differences in our DFT code (94 atoms): 824 s on 16 vCPUs (AMD EPYC)."]}